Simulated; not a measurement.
{"formula": "Ca4NpN5", "space_group": "I4/m", "property": "magnetic ground state among collinear orders", "method": {"name": "r²SCAN", "program": "dft", "known_error": "On compounds of Ce, Yb and the actinides in our tests, it told rightly whether a magnet has a net moment or is an antiferromagnet in 29 of 41, and gave moments to 30 of 43 that have no magnetic order."}, "notes": ["The values leave out spin–orbit coupling.", "The gap in r²SCAN is typically 20 to 30% too narrow, by our tests.", "With spin–orbit coupling a gap in r²SCAN is usually too narrow, so it needn't be nearer the real one than the gap without."], "structure": {"cell": {"a": 7.703, "c": 4.903}, "sites": [["Ca", "8h", 0.2029, 0.3982, 0], ["Np", "2a", 0, 0, 0], ["N", "2b", 0, 0, 0.5], ["N", "8h", 0.0797, 0.7445, 0]], "relaxed_in": "r²SCAN", "starting_structure": "a calculated one from the Alexandria database"}, "values": {"magnetic_order": "none", "kind_of_order_is_decided_in_this_method": true, "net_moment_μB_per_formula_unit": 0.0}, "ground_state": {"method": "r²SCAN", "program": "dft", "energy_above_hull_meV_per_atom": 0}, "notes_on_the_results": {"notes": ["No moments survive from a start with parallel spins."]}}